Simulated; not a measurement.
{"material": "amorphous SiO₂/largely crystalline HfO₂ with an oxide layer of 75% Yb and 25% Ba", "family": "dipole layers between amorphous silica and largely crystalline hafnia", "design": {"dopant": "Ba", "codopant": "Yb", "share": 75}, "added_cations_1e14_per_cm2": {"Ba": 1.81, "Yb": 5.44}, "method": "Learned potentials made this structure. NEP89 quenched the two films, and PET-MAD relaxed them, and then, with every mass set to 25 u, melted the middle of the stack at 5000 K, held it at 3200 K for 4.5 ps, cooled it to 1400 K in 9 ps and then to 100 K, and relaxed it. r²SCAN in VASP at 420 eV (PAW, Γ point, dipole correction) then relaxed it for up to 12 steps, towards 0.12 eV/Å. Atoms tagged 0 stayed where the potentials put them, and those tagged 2 moved as one body. A threshold shift is the vacuum step of a blank, which is the same stack with a layer of HfO₂, less this stack's. The learned potential is poor for open 4f shells, so it melted Lu in place of Yb, and only the DFT relaxation tells the two apart. There Yb is trivalent, with its 4f electrons held in the core, so their levels are left out of the gap. Our DFT code has no PAW file of Eu, Gd or Yb with 4f in the core, so VASP calculated these cells. The undoped ones are our DFT code's.", "check_against_measurements": "This method missed its check: for six elements, differences between mean shifts were 0.32 V off, where 0.25 was allowed and predicting no change gives 0.44. That supports a large change's direction, and not its size. The other quantities are unchecked. No measured shift was compared for Ba. No measured shift was compared for Yb.", "limits": "There is no silicon channel, gate metal or fixed charge, and the layer was put at the interface by hand. The potentials have no explicit long-range electrostatics. PET-MAD's energies favour large dipoles more than r²SCAN's do, so it probably exaggerates differences between layers. The slab's free faces can set its gap. The melt's height is fixed by an assumed volume for each oxide, which the added thickness mostly repeats.", "note": "This is one small glass. Its step scatters from glass to glass by 0.6 to 1.2 V, depending on the layer, so only the mean of many is a prediction. A state's shares are of its weight inside VASP's PAW spheres, and another division would give other shares.", "zero_of_the_shifts": "The blank only adds HfO₂ to HfO₂, which should shift nothing, yet its vacuum step lies 0.26 ± 0.05 V from that of the stack with no layer, for an unknown cause. So the zero of these shifts is unsure by about that much, and those from the blank were mostly more negative than the measured ones.", "threshold_shift_of_all_cells_V": {"mean": -0.688, "standard_error": 0.084, "cells": 128, "mean_from_the_stack_with_no_layer": -0.423}, "r2SCAN": {"vacuum_step_hafnia_less_silica_eV": -0.699, "slab_gap_eV": 4.267, "highest_filled_state_shares": {"Si": 0.0, "O": 0.91, "Hf": 0.07, "Yb": 0.02, "Ba": 0.0}, "lowest_empty_state_shares": {"Si": 0.0, "O": 0.14, "Hf": 0.85, "Yb": 0.0, "Ba": 0.0}, "threshold_shift_V": -0.828, "largest_force_left_eV_per_angstrom": 0.521, "dopants": {"Ba": {"effective_coordination_number": 5.28, "oxygen_bond_angstrom": 2.679, "share_of_its_oxygens_on_Si": 0.45, "share_of_its_oxygens_on_Hf": 0.64}, "Yb": {"effective_coordination_number": 4.85, "oxygen_bond_angstrom": 2.183, "share_of_its_oxygens_on_Si": 0.65, "share_of_its_oxygens_on_Hf": 0.43}}, "Si_O_Si_bridges": 40, "oxygens_on_one_Si": 16, "O_O_bonds": 0}, "structure_from_the_learned_potentials": {"cell_angstrom": [10.5, 10.5, 30.0], "elements": "Si Si O O Si O Si O Si Si O O O O O O Si O O Si O O Si O O O O O Si O O O O Si O O Si Si O O Si O Si Si O O Si Si O O O O O O Si O O O O O O O Si O O Si O Si Si O O Si O O O Hf Hf O Hf Hf O Hf Hf O O O O O O Hf O O O O O O O O O Hf Hf O O O Hf Hf O O O Hf O O O O Hf O Hf O O Hf Hf O Hf Hf Hf Hf O O O O O Hf O Hf O O O O O Hf O O O Hf O O Yb O O Yb Yb O Yb O O Ba O Yb O O Yb O Ba", "tags": "1010111100011110001000011011000000011001111000111010100111000110000100011122122211121221221112212221211211121222212111221211212111222211212111221111111111111111111", "positions_angstrom": [[6.104, 3.849, 16.948], [3.743, 7.962, 6.496], [0.251, 3.861, 10.18], [6.683, 7.696, 8.391], [10.457, 5.033, 11.298], [1.321, 7.89, 9.807], [7.809, 9.993, 13.373], [2.726, 5.636, 9.572], [7.82, 4.75, 7.549], [2.595, 2.684, 7.825], [5.491, 1.182, 6.662], [4.703, 2.954, 13.136], [4.252, 8.108, 12.271], [6.731, 2.901, 11.462], [5.752, 9.662, 10.614], [7.615, 5.301, 9.067], [2.109, 6.927, 8.805], [10.08, 1.79, 8.662], [6.2, 7.0, 10.777], [6.416, 6.373, 9.275], [4.412, 10.348, 8.624], [3.906, 3.559, 8.144], [4.159, 0.345, 7.088], [8.774, 0.398, 12.294], [6.798, 8.905, 12.716], [9.396, 4.462, 7.385], [6.98, 3.938, 14.202], [4.53, 1.439, 10.981], [6.806, 7.455, 6.779], [1.114, 6.364, 7.673], [6.284, 1.548, 9.159], [2.072, 2.208, 9.261], [2.573, 7.153, 5.644], [4.028, 4.717, 9.265], [5.128, 5.672, 8.612], [1.659, 7.399, 14.706], [10.187, 7.878, 9.877], [6.64, 1.864, 7.593], [7.368, 5.939, 6.523], [9.836, 2.747, 15.481], [5.153, 2.889, 11.546], [5.0, 3.784, 15.781], [10.242, 10.412, 11.718], [9.496, 8.738, 6.851], [3.752, 9.564, 6.196], [1.523, 3.654, 7.152], [5.376, 4.126, 14.19], [0.552, 2.313, 9.825], [4.439, 4.091, 10.699], [0.493, 5.216, 5.456], [1.286, 5.381, 12.188], [6.892, 3.44, 7.316], [7.206, 2.597, 16.957], [9.544, 8.254, 8.412], [1.056, 6.641, 6.081], [9.864, 6.407, 10.556], [9.813, 9.155, 10.783], [0.366, 1.268, 11.048], [3.296, 7.754, 8.06], [2.926, 1.389, 6.935], [8.011, 1.134, 7.196], [0.796, 9.926, 12.819], [1.524, 6.057, 15.659], [10.473, 7.84, 5.899], [5.292, 7.533, 6.163], [9.605, 1.288, 7.168], [10.063, 10.273, 6.786], [5.266, 0.476, 9.851], [0.107, 3.94, 6.448], [7.954, 8.522, 6.309], [10.096, 2.412, 6.059], [5.707, 8.353, 11.614], [5.561, 5.679, 20.678], [8.412, 5.847, 20.649], [1.913, 4.036, 22.727], [8.633, 0.535, 24.109], [7.21, 2.145, 19.137], [4.632, 7.541, 22.534], [3.386, 0.538, 24.119], [6.047, 2.287, 23.008], [2.322, 5.006, 14.72], [1.107, 1.472, 15.818], [1.701, 2.496, 19.128], [9.884, 4.04, 22.523], [0.559, 2.459, 20.886], [9.883, 0.538, 22.527], [4.682, 2.291, 24.485], [5.886, 9.296, 20.932], [4.632, 0.541, 22.531], [0.8, 5.788, 23.009], [2.117, 2.381, 17.206], [2.144, 10.28, 15.422], [8.22, 7.45, 18.718], [9.881, 7.539, 22.524], [1.912, 7.54, 22.729], [8.8, 9.244, 14.367], [9.93, 2.29, 24.483], [7.49, 9.288, 24.533], [7.49, 5.783, 24.538], [7.096, 9.239, 18.767], [6.047, 9.288, 23.011], [1.596, 2.175, 14.033], [2.915, 6.934, 19.761], [2.24, 2.288, 24.544], [9.625, 7.641, 20.373], [9.836, 0.475, 20.328], [0.455, 9.271, 20.926], [2.241, 9.288, 24.543], [10.226, 0.033, 16.206], [3.385, 7.538, 24.12], [7.162, 0.537, 22.717], [4.632, 4.045, 22.533], [1.912, 0.538, 22.73], [0.278, 7.41, 18.795], [0.8, 2.287, 23.012], [5.871, 2.353, 20.842], [7.05, 5.933, 19.083], [5.507, 3.74, 18.519], [9.932, 9.284, 24.483], [8.636, 7.534, 24.11], [9.561, 4.076, 20.47], [7.489, 2.285, 24.532], [4.649, 0.456, 20.448], [4.512, 7.735, 20.425], [0.799, 9.287, 23.012], [1.506, 5.842, 19.012], [7.162, 4.038, 22.718], [2.783, 4.299, 19.525], [9.538, 4.212, 12.404], [0.203, 4.074, 18.647], [7.159, 7.536, 22.725], [3.385, 4.037, 24.12], [9.931, 5.785, 24.48], [8.635, 4.035, 24.108], [8.139, 4.053, 18.941], [0.749, 0.729, 18.942], [4.682, 5.788, 24.495], [8.528, 9.381, 20.293], [2.239, 5.788, 24.54], [4.502, 3.865, 20.358], [7.019, 5.216, 17.028], [5.72, 7.594, 18.847], [4.684, 9.29, 24.489], [6.045, 5.785, 23.016], [7.143, 9.446, 16.884], [7.188, 0.803, 14.131], [0.379, 9.125, 14.71], [5.872, 0.541, 18.889], [3.506, 9.473, 19.953], [8.033, 2.674, 12.992], [8.178, 0.537, 16.191], [10.484, 5.448, 15.695], [9.132, 4.21, 16.868], [0.487, 5.702, 20.858], [3.396, 2.005, 20.156], [3.357, 0.387, 13.282], [4.795, 5.504, 13.655], [0.605, 3.989, 13.969], [8.578, 2.199, 20.617], [2.099, 6.305, 17.119], [3.049, 6.414, 13.107], [8.465, 0.704, 18.52], [1.974, 9.144, 18.007]]}, "structure_after_r2SCAN": {"cell_angstrom": [10.5, 10.5, 30.0], "elements": "Si Si O O Si O Si O Si Si O O O O O O Si O O Si O O Si O O O O O Si O O O O Si O O Si Si O O Si O Si Si O O Si Si O O O O O O Si O O O O O O O Si O O Si O Si Si O O Si O O O Hf Hf O Hf Hf O Hf Hf O O O O O O Hf O O O O O O O O O Hf Hf O O O Hf Hf O O O Hf O O O O Hf O Hf O O Hf Hf O Hf Hf Hf Hf O O O O O Hf O Hf O O O O O Hf O O O Hf O O Yb O O Yb Yb O Yb O O Ba O Yb O O Yb O Ba", "tags": "1010111100011110001000011011000000011001111000111010100111000110000100011122122211121221221112212221211211121222212111221211212111222211212111221111111111111111111", "positions_angstrom": [[6.039, 3.987, 16.902], [3.743, 7.962, 6.496], [0.248, 3.843, 10.185], [6.683, 7.696, 8.391], [10.434, 5.034, 11.275], [1.316, 7.887, 9.806], [7.816, 9.94, 13.352], [2.73, 5.639, 9.577], [7.82, 4.75, 7.549], [2.595, 2.684, 7.825], [5.491, 1.182, 6.662], [4.662, 2.94, 13.128], [4.191, 8.126, 12.182], [6.722, 2.848, 11.508], [5.787, 9.637, 10.561], [7.615, 5.301, 9.067], [2.109, 6.927, 8.805], [10.08, 1.79, 8.662], [6.199, 6.999, 10.778], [6.416, 6.373, 9.275], [4.412, 10.348, 8.624], [3.906, 3.559, 8.144], [4.159, 0.345, 7.088], [8.753, 0.394, 12.268], [6.674, 8.957, 12.74], [9.396, 4.462, 7.385], [6.94, 3.924, 14.166], [4.531, 1.404, 10.985], [6.806, 7.455, 6.779], [1.114, 6.364, 7.673], [6.284, 1.548, 9.159], [2.072, 2.208, 9.261], [2.573, 7.153, 5.644], [4.028, 4.717, 9.265], [5.128, 5.672, 8.612], [1.706, 7.457, 14.65], [10.178, 7.87, 9.87], [6.64, 1.864, 7.593], [7.368, 5.939, 6.523], [9.722, 2.866, 15.41], [5.141, 2.859, 11.547], [4.941, 3.885, 15.73], [10.217, 10.39, 11.706], [9.496, 8.738, 6.851], [3.752, 9.564, 6.196], [1.523, 3.654, 7.152], [5.342, 4.148, 14.134], [0.551, 2.297, 9.83], [4.45, 4.059, 10.682], [0.493, 5.216, 5.456], [1.254, 5.413, 12.162], [6.892, 3.44, 7.316], [7.105, 2.718, 16.937], [9.544, 8.254, 8.412], [1.056, 6.641, 6.081], [9.841, 6.392, 10.519], [9.785, 9.128, 10.783], [0.37, 1.227, 11.026], [3.296, 7.754, 8.06], [2.926, 1.389, 6.935], [8.011, 1.134, 7.196], [0.776, 9.911, 12.809], [1.566, 6.13, 15.619], [10.473, 7.84, 5.899], [5.292, 7.533, 6.163], [9.605, 1.288, 7.168], [10.063, 10.273, 6.786], [5.282, 0.462, 9.847], [0.107, 3.94, 6.448], [7.954, 8.522, 6.309], [10.096, 2.412, 6.059], [5.677, 8.36, 11.588], [5.485, 5.787, 20.609], [8.332, 5.949, 20.578], [1.823, 4.143, 22.617], [8.542, 0.642, 23.999], [7.146, 2.282, 19.11], [4.541, 7.647, 22.424], [3.296, 0.644, 24.009], [5.957, 2.393, 22.898], [2.34, 5.058, 14.683], [0.992, 1.51, 15.748], [1.616, 2.615, 19.004], [9.793, 4.146, 22.413], [0.49, 2.561, 20.774], [9.792, 0.645, 22.417], [4.592, 2.397, 24.375], [5.806, 9.39, 20.831], [4.542, 0.648, 22.421], [0.709, 5.894, 22.899], [1.965, 2.555, 17.079], [2.05, 10.362, 15.443], [8.126, 7.538, 18.668], [9.791, 7.645, 22.414], [1.822, 7.646, 22.619], [8.835, 9.015, 14.135], [9.84, 2.396, 24.373], [7.4, 9.395, 24.423], [7.399, 5.89, 24.428], [6.994, 9.3, 18.712], [5.957, 9.394, 22.901], [1.474, 2.193, 13.972], [2.811, 7.046, 19.718], [2.149, 2.394, 24.434], [9.538, 7.746, 20.273], [9.76, 0.604, 20.221], [0.366, 9.38, 20.81], [2.15, 9.394, 24.433], [10.049, 0.13, 16.034], [3.294, 7.644, 24.011], [7.071, 0.644, 22.607], [4.542, 4.151, 22.423], [1.822, 0.644, 22.621], [0.184, 7.49, 18.692], [0.709, 2.394, 22.902], [5.773, 2.468, 20.758], [6.966, 6.017, 19.032], [5.442, 3.93, 18.475], [9.841, 9.39, 24.373], [8.546, 7.64, 24.0], [9.491, 4.187, 20.38], [7.398, 2.391, 24.422], [4.587, 0.567, 20.347], [4.424, 7.835, 20.336], [0.708, 9.393, 22.902], [1.429, 5.949, 18.935], [7.072, 4.144, 22.608], [2.681, 4.403, 19.475], [9.51, 4.233, 12.384], [0.123, 4.198, 18.557], [7.068, 7.642, 22.615], [3.294, 4.144, 24.01], [9.84, 5.891, 24.37], [8.545, 4.141, 23.998], [8.074, 4.165, 18.876], [0.673, 0.845, 18.824], [4.591, 5.895, 24.385], [8.457, 9.504, 20.175], [2.148, 5.894, 24.43], [4.405, 3.977, 20.27], [6.975, 5.336, 16.954], [5.633, 7.679, 18.767], [4.593, 9.396, 24.379], [5.954, 5.892, 22.906], [7.1, 9.562, 16.847], [7.266, 0.767, 14.154], [0.321, 9.113, 14.69], [5.852, 0.655, 18.834], [3.461, 9.577, 19.854], [8.083, 2.652, 13.031], [8.066, 0.735, 16.227], [10.513, 5.546, 15.669], [9.092, 4.363, 16.801], [0.406, 5.815, 20.766], [3.351, 2.102, 19.945], [3.264, 0.371, 13.273], [4.776, 5.51, 13.548], [0.587, 4.081, 13.954], [8.496, 2.331, 20.58], [2.129, 6.401, 17.083], [3.034, 6.446, 13.049], [8.446, 0.905, 18.468], [1.892, 9.232, 17.962]]}, "run_times": ["melt and quench of 2 cells with the learned potential PET-MAD, 64 runs (163 atoms): 3,443 to 9,035 s each on 4 vCPUs (AMD EPYC, Intel Xeon).", "r²SCAN relaxation in VASP, 128 runs (163 atoms): 1,469 to 5,126 s each on 16 vCPUs (AMD EPYC, Intel Xeon).", "HSE06 single point in VASP, 4 runs (163 atoms): 1,320 to 2,649 s each on 16 vCPUs (AMD EPYC, Intel Xeon)."]}